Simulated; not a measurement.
{"formula": "BiO(IO3)", "space_group": "Pca2_1", "property": "band gap", "method": {"name": "HSE06, without phonons or spin–orbit coupling, but for the values that name the coupling", "program": "dft", "known_error": "In our tests on 56 compounds of Tl, Pb or Bi, HSE06 without spin–orbit coupling missed the measured gap by 0.5 eV on average, and was usually too wide."}, "notes": ["HSE06's band edges were sought on its k-mesh, at points where the ground state's bands lie at or near their edges, and where its own levels pointed to a narrower gap. So a place that symmetry doesn't fix is usually taken from those bands, and is only rough.", "The change that spin–orbit coupling makes to the gap is from HSE06 made self-consistent with it.", "In our tests on 16 gaps under 4 eV, HSE06 with the coupling was 0.2 eV narrower than measured on average, and it can be 1 eV narrower in an ionic crystal.", "Coordinates of k are in the reciprocal axes of the conventional cell."], "structure": {"cell": {"a": 5.621, "b": 11.016, "c": 5.702}, "sites": [["Bi", "4a", 0.016, 0.1102, 0], ["I", "4a", 0.0021, 0.368, 0.4776], ["O", "4a", 0.1177, 0.2189, 0.3859], ["O", "4a", 0.1531, 0.7017, 0.227], ["O", "4a", 0.2398, 0.001, 0.7359], ["O", "4a", 0.2418, 0.4315, 0.1342]], "relaxed_in": "r²SCAN+rVV10", "starting_structure": "a measured one from the Crystallography Open Database"}, "values": {"band_gap_eV": 3.54, "gap_type": "indirect", "valence_top_at": "near k = (0.41, 0.49, 0)", "conduction_bottom_at": "zone-boundary point k = (0, 0.5, 0)", "least_direct_gap_eV": 3.81, "least_direct_gap_at": "near k = (0.06, 0.5, 0)", "band_gap_with_spin_orbit_eV": 3.3, "least_direct_gap_with_spin_orbit_eV": 3.55}, "measured": ["Measured: optical gap 3.13 eV (orthorhombic, powder, indirect, Tauc plot, UV-vis diffuse reflectance).", "Measured: optical gap 3.13 eV (orthorhombic, powder, 298 K, indirect, UV-vis diffuse reflectance)."], "ground_state": {"method": "r²SCAN+rVV10", "program": "dft", "energy_above_hull_meV_per_atom": 0, "band_gap_eV": 2.77, "band_gap_with_spin_orbit_eV": 2.54, "magnetic_order": "none"}, "run_times": {"this_property": ["HSE06 single point with band energies, 2 runs (24 atoms): 44 s (18 k-points, bands at 3 k-points) and 87 s (24 k-points, bands at 7 k-points) on 16 vCPUs.", "HSE06+SOC single point with band energies (24 atoms, 18 k-points, bands at 3 k-points): 5.6 min on 16 vCPUs (AMD EPYC).", "Together these used 2.1 vCPU-hours."]}}